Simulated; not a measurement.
{"formula": "MgRhPuO6", "space_group": "P-31c", "property": "band gap", "method": {"name": "HSE06, without phonons or spin–orbit coupling", "program": "dft", "known_error": "We have no test on such magnets, and in our tests on four magnetic dioxides of actinides HSE06 missed the measured gap by 0.3 eV on average."}, "notes": ["HSE06's band edges were sought on its k-mesh, at points where the ground state's bands lie at or near their edges, and where its own levels pointed to a narrower gap. So a place that symmetry doesn't fix is usually taken from those bands, and is only rough.", "Spin–orbit coupling, which is left out, splits a partly filled f shell, and may change this gap markedly.", "Coordinates of k are in the reciprocal axes of the conventional cell.", "The remaining notes are on the crystal's structure and ground state.", "A partly filled 5f shell has several states in r²SCAN, and a calculation can end in one that is up to 0.1 eV per atom above the lowest, with another gap and another ranking of the magnetic orders.", "r²SCAN puts the filled 5f levels of plutonium too high and the empty ones too low, so the real gap may be much wider than r²SCAN's, as it was by 1.5 to 2 eV in our tests of three dioxides.", "r²SCAN can choose the wrong magnetic order, or give one to a crystal that really has none."], "caution": "The crystal's structure or ground state is in some doubt; see the notes after the results.", "values": {"band_gap_eV": 1.81, "gap_type": "indirect", "valence_top_at": "near k = (0.67, −0.33, 0.33)", "conduction_bottom_at": "L", "least_direct_gap_eV": 1.95, "least_direct_gap_at": "near k = (0.62, −0.23, 0.42)", "band_gap_with_spin_orbit_eV": null}, "structure": {"cell": {"a": 5.094, "c": 9.292}, "sites": [["Mg", "2b", 0, 0, 0], ["Rh", "2c", "1/3", "2/3", 0.25], ["Pu", "2d", "2/3", "1/3", 0.25], ["O", "12i", 0.0032, 0.3398, 0.1304]], "relaxed_in": "r²SCAN", "starting_structure": "a calculated one from the Alexandria database"}, "ground_state": {"method": "r²SCAN", "program": "dft", "energy_above_hull_meV_per_atom": 66, "band_gap_eV": 0.86, "band_gap_with_spin_orbit_eV": 0.77, "magnetic_order": "antiferromagnetic", "kind_of_order_is_decided_in_this_method": false}, "notes_on_the_results": {"notes": ["HSE06 with spin–orbit coupling isn't set up here for magnets. The change that the coupling makes in r²SCAN would leave a gap of 1.72 eV, but what it does to this partly filled shell there needn't hold in HSE06.", "The remaining notes are on the crystal's structure and ground state.", "The ground state's moments on plutonium are the spins alone, without the orbital moments that spin–orbit coupling brings. The real moments on plutonium, and their order, may be quite different, or they may vanish.", "The magnetic order is undecided, since the lowest states are too close to rank with confidence."]}, "run_times": {"this_property": ["HSE06 single point with band energies, 2 runs (18 atoms, 48 k-points, bands at 6 k-points, spin-polarised): 4.2 to 6.2 min each on 16 vCPUs (Intel Xeon).", "PBEsol+U single point, 2 runs (18 atoms, 18 k-points, spin-polarised): 18 to 33 s each on 4 vCPUs (Intel Xeon).", "PBEsol+U search for the lowest filling of the orbitals (18 atoms, 18 k-points, spin-polarised, light settings): 61 s on 4 vCPUs (Intel Xeon).", "Together these used 2.9 vCPU-hours."]}}